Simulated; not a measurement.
{"material": "amorphous SiO₂/largely crystalline HfO₂ with an oxide layer of 75% Ce and 25% Ta", "family": "dipole layers between amorphous silica and largely crystalline hafnia", "design": {"dopant": "Ce", "codopant": "Ta", "share": 25}, "added_cations_1e14_per_cm2": {"Ce": 5.44, "Ta": 1.81}, "method": "Learned potentials made this structure. NEP89 quenched the two films, and PET-MAD relaxed them, and then, with every mass set to 25 u, melted the middle of the stack at 5000 K, held it at 3200 K for 4.5 ps, cooled it to 1400 K in 9 ps and then to 100 K, and relaxed it. r²SCAN at 500 eV (PAW, Γ point, dipole correction) then relaxed it for up to 12 steps, towards 0.12 eV/Å. Atoms tagged 0 stayed where the potentials put them, and those tagged 2 moved as one body. The undoped stacks' and crystalline oxides' values were calculated beforehand in the DFT code, with the same PAW files. A threshold shift is the vacuum step of a blank, which is the same stack with a layer of HfO₂, less this stack's.", "check_against_measurements": "This method missed its check: for six elements, differences between mean shifts were 0.32 V off, where 0.25 was allowed and predicting no change gives 0.44. That supports a large change's direction, and not its size. The other quantities are unchecked. No measured shift was compared for Ce.", "limits": "There is no silicon channel, gate metal or fixed charge, and the layer was put at the interface by hand. The potentials have no explicit long-range electrostatics. PET-MAD's energies favour large dipoles more than r²SCAN's do, so it probably exaggerates differences between layers. The slab's free faces can set its gap. The melt's height is fixed by an assumed volume for each oxide, which the added thickness mostly repeats.", "note": "This is one small glass. Its step scatters from glass to glass by 0.6 to 1.2 V, depending on the layer, so only the mean of many is a prediction. A state's shares are as the DFT code divides it among the atoms, and another division would give other shares.", "zero_of_the_shifts": "The blank only adds HfO₂ to HfO₂, which should shift nothing, yet its vacuum step lies 0.26 ± 0.05 V from that of the stack with no layer, for an unknown cause. So the zero of these shifts is unsure by about that much, and those from the blank were mostly more negative than the measured ones.", "threshold_shift_of_all_cells_V": {"mean": -0.373, "standard_error": 0.055, "cells": 120, "mean_from_the_stack_with_no_layer": -0.098}, "r2SCAN": {"vacuum_step_hafnia_less_silica_eV": -1.526, "slab_gap_eV": 1.658, "highest_filled_state_shares": {"Si": 0.02, "O": 0.91, "Hf": 0.01, "Ce": 0.06, "Ta": 0.0}, "lowest_empty_state_shares": {"Si": 0.0, "O": 0.03, "Hf": 0.0, "Ce": 0.97, "Ta": 0.0}, "threshold_shift_V": -0.101, "largest_force_left_eV_per_angstrom": 0.093, "dopants": {"Ce": {"effective_coordination_number": 4.89, "oxygen_bond_angstrom": 2.215, "share_of_its_oxygens_on_Si": 0.31, "share_of_its_oxygens_on_Hf": 0.66}, "Ta": {"effective_coordination_number": 5.13, "oxygen_bond_angstrom": 1.937, "share_of_its_oxygens_on_Si": 0.09, "share_of_its_oxygens_on_Hf": 0.82}}, "Si_O_Si_bridges": 41, "oxygens_on_one_Si": 14, "O_O_bonds": 0}, "structure_from_the_learned_potentials": {"cell_angstrom": [10.5, 10.5, 30.0], "elements": "Si Si O O Si O O Si O Si Si Si O O O O Si Si O O O O Si O O O O O Si O Si O O O O O Si O Si O Si O O O O O O O O O Si O Si Si Si Si O Si O O O O O Si Si O O O O O O Si O O O O O O Hf O O O O O Hf O O Hf O Hf O O Hf O O O Hf Hf O Hf Hf O O Hf O O O O Hf Hf O Hf Hf Hf O O O O Hf O O O O O O O Hf O Hf Hf O O Hf O O O O Hf Hf Hf O Hf O O O Ce O O O O O O Ce Ce O O O O O Ce Ce O O O Ta O O Ta Ce", "tags": "1001111011100101110100101010010110101001110001111110100011100001001110101122122121122222211111211212222112122221212111122211111121222121212111221111111111111111111111111", "positions_angstrom": [[4.299, 1.599, 14.177], [10.06, 7.42, 6.515], [2.42, 7.739, 7.654], [3.226, 8.106, 10.003], [6.851, 0.502, 13.066], [0.767, 3.459, 9.724], [6.742, 5.287, 10.641], [6.4, 3.985, 7.062], [6.73, 0.398, 11.418], [3.466, 0.577, 11.53], [4.059, 6.161, 13.611], [7.18, 6.887, 6.209], [9.618, 8.591, 7.567], [0.331, 9.289, 13.534], [2.889, 2.609, 8.578], [0.504, 9.261, 9.556], [10.464, 3.764, 11.092], [7.524, 4.096, 9.899], [6.654, 5.325, 6.119], [0.33, 7.09, 15.202], [2.307, 5.9, 5.858], [6.117, 7.909, 5.478], [5.218, 5.478, 11.097], [0.992, 3.598, 7.052], [4.272, 4.575, 10.111], [8.722, 7.001, 5.649], [8.458, 6.896, 16.39], [6.251, 1.048, 8.626], [8.091, 9.01, 7.932], [4.714, 5.052, 12.585], [3.432, 8.661, 8.504], [2.004, 0.524, 10.832], [7.534, 4.168, 16.726], [0.709, 1.144, 8.499], [0.548, 4.898, 12.118], [4.889, 4.062, 7.631], [10.035, 6.721, 16.578], [2.571, 5.163, 8.332], [4.986, 8.916, 6.103], [0.083, 2.483, 12.124], [1.472, 0.01, 9.365], [9.555, 1.535, 16.739], [0.806, 8.001, 5.611], [0.138, 6.085, 7.276], [6.625, 2.439, 6.48], [8.839, 9.48, 15.793], [6.773, 2.761, 10.39], [8.441, 6.926, 13.548], [5.775, 1.665, 13.535], [9.612, 7.837, 11.163], [3.877, 8.036, 11.478], [2.778, 10.134, 8.496], [9.573, 9.212, 10.344], [1.266, 2.675, 8.387], [3.678, 4.028, 8.698], [6.469, 0.862, 7.001], [5.17, 7.12, 11.154], [3.495, 4.271, 15.862], [3.643, 2.907, 14.906], [7.447, 4.266, 8.261], [7.717, 10.283, 6.945], [4.834, 8.659, 7.71], [3.55, 8.438, 5.417], [6.106, 1.314, 10.232], [1.484, 5.181, 7.106], [7.299, 7.582, 7.695], [8.994, 4.12, 10.53], [8.184, 9.351, 9.484], [6.65, 0.717, 17.068], [5.354, 0.035, 6.076], [5.808, 8.42, 16.96], [2.321, 7.546, 6.039], [7.476, 9.719, 18.913], [2.826, 8.51, 15.989], [3.574, 4.476, 24.532], [6.019, 7.97, 24.58], [0.198, 5.877, 19.784], [6.339, 6.218, 22.768], [7.456, 0.97, 23.048], [2.433, 2.778, 18.932], [3.618, 6.215, 22.572], [10.168, 1.004, 20.588], [4.682, 10.043, 18.683], [8.873, 9.718, 22.571], [7.456, 4.469, 23.054], [8.827, 7.97, 24.529], [3.573, 0.971, 24.523], [2.207, 7.967, 23.05], [6.014, 0.966, 24.573], [6.27, 7.912, 18.936], [7.636, 6.41, 18.908], [4.01, 9.586, 11.936], [8.94, 9.811, 20.413], [5.03, 2.556, 18.748], [8.82, 0.972, 24.524], [2.119, 4.115, 16.69], [1.432, 4.529, 18.666], [10.121, 6.218, 24.157], [2.418, 7.792, 20.97], [2.207, 4.469, 23.054], [4.872, 9.716, 24.151], [6.338, 2.72, 22.766], [1.093, 9.719, 22.77], [6.212, 1.011, 19.168], [4.929, 0.939, 20.761], [6.018, 4.465, 24.583], [10.184, 8.177, 20.485], [8.866, 2.723, 22.572], [4.87, 6.216, 24.159], [2.204, 0.97, 23.052], [3.617, 2.726, 22.573], [10.094, 0.635, 12.958], [7.459, 7.968, 23.053], [3.81, 2.748, 20.438], [1.088, 6.217, 22.762], [10.294, 3.208, 18.876], [4.804, 4.592, 16.658], [10.357, 5.27, 17.277], [8.932, 2.631, 20.411], [8.825, 4.476, 24.529], [3.62, 9.716, 22.567], [1.087, 2.718, 22.762], [2.428, 0.956, 20.86], [5.002, 4.443, 20.522], [2.443, 4.509, 20.795], [4.26, 0.37, 15.184], [9.308, 3.536, 16.848], [7.676, 8.05, 20.909], [10.12, 9.717, 24.159], [3.892, 6.152, 20.422], [0.769, 7.966, 24.579], [0.763, 0.97, 24.581], [4.869, 2.718, 24.158], [5.064, 6.309, 18.734], [0.768, 4.466, 24.58], [2.062, 9.383, 19.162], [3.576, 7.969, 24.522], [4.194, 9.701, 16.716], [10.118, 2.719, 24.156], [8.865, 6.356, 20.466], [5.202, 6.942, 14.387], [3.68, 9.757, 20.474], [6.343, 9.717, 22.76], [8.866, 6.22, 22.571], [7.627, 0.972, 20.893], [1.125, 1.017, 18.818], [9.592, 0.063, 11.185], [10.033, 3.823, 15.002], [0.866, 1.326, 14.446], [6.605, 9.566, 13.754], [3.074, 5.321, 14.618], [9.83, 10.123, 18.498], [10.328, 7.039, 12.963], [1.195, 3.321, 14.012], [7.722, 2.454, 18.846], [3.102, 7.191, 12.67], [4.51, 1.31, 10.547], [4.923, 8.067, 20.493], [8.3, 1.03, 13.546], [1.02, 9.441, 15.652], [6.184, 4.444, 18.326], [2.49, 6.327, 18.82], [3.262, 1.433, 12.898], [2.127, 0.308, 17.016], [8.416, 0.104, 17.156], [0.292, 7.78, 17.627], [8.113, 4.48, 20.868], [1.178, 7.682, 19.373], [7.079, 7.851, 14.97]]}, "structure_after_r2SCAN": {"cell_angstrom": [10.5, 10.5, 30.0], "elements": "Si Si O O Si O O Si O Si Si Si O O O O Si Si O O O O Si O O O O O Si O Si O O O O O Si O Si O Si O O O O O O O O O Si O Si Si Si Si O Si O O O O O Si Si O O O O O O Si O O O O O O Hf O O O O O Hf O O Hf O Hf O O Hf O O O Hf Hf O Hf Hf O O Hf O O O O Hf Hf O Hf Hf Hf O O O O Hf O O O O O O O Hf O Hf Hf O O Hf O O O O Hf Hf Hf O Hf O O O Ce O O O O O O Ce Ce O O O O O Ce Ce O O O Ta O O Ta Ce", "tags": "1001111011100101110100101010010110101001110001111110100011100001001110101122122121122222211111211212222112122221212111122211111121222121212111221111111111111111111111111", "positions_angstrom": [[4.278, 1.678, 14.126], [10.06, 7.42, 6.515], [2.42, 7.739, 7.654], [3.223, 8.113, 10.0], [6.821, 0.571, 13.036], [0.768, 3.471, 9.719], [6.74, 5.315, 10.638], [6.4, 3.985, 7.062], [6.712, 0.428, 11.396], [3.444, 0.605, 11.512], [4.028, 6.2, 13.579], [7.18, 6.887, 6.209], [9.618, 8.591, 7.567], [0.32, 9.33, 13.482], [2.889, 2.609, 8.578], [0.497, 9.259, 9.555], [10.455, 3.772, 11.077], [7.505, 4.109, 9.897], [6.654, 5.325, 6.119], [0.333, 7.144, 15.14], [2.307, 5.9, 5.858], [6.117, 7.909, 5.478], [5.213, 5.506, 11.085], [0.992, 3.598, 7.052], [4.272, 4.591, 10.105], [8.722, 7.001, 5.649], [8.463, 7.059, 16.371], [6.251, 1.048, 8.626], [8.091, 9.01, 7.932], [4.694, 5.084, 12.571], [3.432, 8.661, 8.504], [1.98, 0.528, 10.826], [7.51, 4.363, 16.717], [0.709, 1.144, 8.499], [0.547, 4.902, 12.102], [4.889, 4.062, 7.631], [10.031, 6.841, 16.522], [2.571, 5.163, 8.332], [4.986, 8.916, 6.103], [0.085, 2.49, 12.103], [1.467, 0.005, 9.357], [9.557, 1.662, 16.768], [0.806, 8.001, 5.611], [0.138, 6.085, 7.276], [6.625, 2.439, 6.48], [8.839, 9.628, 15.737], [6.72, 2.796, 10.382], [8.42, 6.986, 13.552], [5.751, 1.747, 13.486], [9.588, 7.804, 11.109], [3.878, 8.069, 11.469], [2.778, 10.134, 8.496], [9.557, 9.199, 10.324], [1.266, 2.675, 8.387], [3.678, 4.028, 8.698], [6.469, 0.862, 7.001], [5.172, 7.151, 11.15], [3.44, 4.347, 15.824], [3.624, 2.972, 14.88], [7.447, 4.266, 8.261], [7.717, 10.283, 6.945], [4.834, 8.659, 7.71], [3.55, 8.438, 5.417], [6.08, 1.338, 10.217], [1.484, 5.181, 7.106], [7.299, 7.582, 7.695], [8.976, 4.096, 10.535], [8.167, 9.36, 9.477], [6.614, 0.85, 16.995], [5.354, 0.035, 6.076], [5.776, 8.537, 16.895], [2.321, 7.546, 6.039], [7.404, 9.874, 18.852], [2.824, 8.575, 15.898], [3.442, 4.643, 24.469], [5.888, 8.137, 24.517], [0.078, 6.044, 19.709], [6.207, 6.385, 22.705], [7.324, 1.138, 22.984], [2.338, 2.902, 18.876], [3.487, 6.382, 22.508], [10.06, 1.166, 20.51], [4.633, 10.142, 18.632], [8.741, 9.885, 22.508], [7.325, 4.636, 22.991], [8.695, 8.138, 24.465], [3.441, 1.138, 24.46], [2.076, 8.134, 22.986], [5.883, 1.133, 24.51], [6.16, 8.091, 18.906], [7.535, 6.593, 18.845], [3.99, 9.621, 11.933], [8.835, 9.972, 20.364], [4.958, 2.721, 18.708], [8.689, 1.14, 24.461], [2.056, 4.178, 16.633], [1.351, 4.668, 18.639], [9.989, 6.385, 24.094], [2.292, 7.944, 20.909], [2.076, 4.637, 22.991], [4.741, 9.883, 24.088], [6.206, 2.888, 22.702], [0.961, 9.886, 22.706], [6.125, 1.166, 19.091], [4.826, 1.088, 20.69], [5.886, 4.632, 24.52], [10.063, 8.327, 20.438], [8.735, 2.891, 22.508], [4.738, 6.384, 24.096], [2.073, 1.137, 22.989], [3.486, 2.893, 22.51], [10.053, 0.67, 12.924], [7.328, 8.135, 22.99], [3.711, 2.892, 20.381], [0.957, 6.385, 22.699], [10.209, 3.374, 18.845], [4.733, 4.717, 16.623], [10.336, 5.386, 17.206], [8.824, 2.794, 20.35], [8.693, 4.643, 24.466], [3.489, 9.883, 22.504], [0.956, 2.886, 22.699], [2.313, 1.112, 20.791], [4.872, 4.605, 20.474], [2.31, 4.661, 20.722], [4.226, 0.432, 15.107], [9.252, 3.665, 16.812], [7.548, 8.216, 20.846], [9.988, 9.885, 24.095], [3.782, 6.318, 20.367], [0.638, 8.133, 24.516], [0.632, 1.137, 24.518], [4.738, 2.886, 24.095], [4.966, 6.48, 18.699], [0.636, 4.633, 24.516], [1.966, 9.543, 19.11], [3.445, 8.136, 24.459], [4.142, 9.793, 16.654], [9.987, 2.886, 24.093], [8.744, 6.519, 20.404], [5.154, 6.997, 14.355], [3.58, 9.92, 20.416], [6.212, 9.884, 22.697], [8.735, 6.388, 22.508], [7.513, 1.137, 20.828], [1.018, 1.15, 18.739], [9.558, 0.039, 11.182], [10.002, 3.881, 14.963], [0.827, 1.347, 14.428], [6.57, 9.65, 13.736], [3.014, 5.37, 14.563], [9.768, 10.215, 18.458], [10.302, 7.05, 12.922], [1.176, 3.358, 13.999], [7.648, 2.595, 18.774], [3.076, 7.216, 12.632], [4.483, 1.326, 10.519], [4.806, 8.226, 20.468], [8.271, 1.114, 13.504], [1.01, 9.511, 15.578], [6.113, 4.622, 18.298], [2.379, 6.478, 18.771], [3.23, 1.499, 12.861], [2.113, 0.364, 16.946], [8.38, 0.223, 17.108], [0.282, 7.93, 17.534], [7.984, 4.642, 20.782], [1.066, 7.84, 19.334], [7.038, 7.91, 14.941]]}, "run_times": ["melt and quench of 2 cells with the learned potential PET-MAD, 64 runs (169 atoms): 2,068 to 5,326 s each on 4 vCPUs (AMD EPYC, Intel Xeon).", "r²SCAN relaxation, 127 runs (169 atoms): 461 to 5,617 s each on 16 vCPUs (AMD EPYC, Intel Xeon).", "HSE06 single point, 4 runs (169 atoms): 771 to 1,297 s each on 16 vCPUs (AMD EPYC, Intel Xeon)."]}